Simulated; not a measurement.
{"formula": "BaCuSeF", "space_group": "P4/nmm", "property": "point defect", "of": {"defect": "interstitial F"}, "method": {"name": "r²SCAN supercell at one k-point, searched from several starting structures in PBEsol, corrected for its size, and set against HSE06's band edges", "program": "VASP 6.6.1, with our DFT code for the band edges and the permittivity, and pydefect 0.10.1 for the correction", "known_error": "This sort of defect wasn't checked systematically, but donors' levels deeper than 0.1 eV were 0.4 eV from measured ones on average, and anion vacancies' 0.6 eV; formation energies were 0.5 eV off for Schottky and Frenkel pairs, nearly all in halides, and a like calculation of neutral oxygen vacancies was 0.8 eV off."}, "notes": ["Charges from +1 to −1 were calculated, in a supercell of 64 atoms whose images lie 11.9 Å apart. There, at one mean-value k-point, away from Γ, VASP relaxed eight defect structures with PBEsol, and then, with r²SCAN, the best at each charge that the defect held. A relaxation stops, often at its first step in the second functional, once it is predicted to gain under 4 meV more in the first or 8 meV in the second, and that gain is counted. One that runs out of steps may have up to 50 meV left. The size correction (after Kumagai and Oba) uses a static permittivity of 12.3 to 13.3 by axis.", "Only its likeliest places were calculated, so a lower one may have been missed. Only the nearest neighbours are listed, so longer bonds may be left out.", "The remaining notes are on the crystal's structure and ground state.", "r²SCAN puts Cu's and Ag's filled d levels too high, so such a compound's gap is typically 0.6 to 1.1 eV too narrow, and can close."], "caution": "Some of these results are doubtful; see the notes after them.", "structure": {"origin_choice": 2, "cell": {"a": 4.221, "c": 9.17}, "sites": [["Ba", "2c", 0.25, 0.25, 0.3288], ["Cu", "2a", 0.75, 0.25, 0], ["Se", "2c", 0.25, 0.25, 0.8483], ["F", "2b", 0.75, 0.25, 0.5]], "relaxed_in": "r²SCAN", "starting_structure": "a calculated one from the Materials Project"}, "values": {"stable_charges": null, "transition_levels": null, "formation_energy_with_fermi_level_at_valence_band_top_eV": null, "formation_energy_with_fermi_level_in_mid_gap_eV": null}, "ground_state": {"method": "r²SCAN", "program": "our DFT code", "energy_above_hull_meV_per_atom": 0, "magnetic_order": "none"}, "notes_on_the_results": {"notes": ["The band edges are HSE06's, by our DFT code, 2.5 eV apart. Aligned by the mean electrostatic potential, HSE06's valence-band top lies 0.64 eV below r²SCAN's, and its conduction-band bottom 0.16 eV above r²SCAN's, whose gap is 1.75 eV with the supercell's settings. Unless it is said below, a deep level stays put while those edges move, so its depth changes by that edge's shift.", "The defect's levels aren't settled, since at a charge of +1 a run didn't finish or didn't settle.", "The study goes on without counting those runs of the defect, so none of the numbers below is settled. That leaves no calculated state at a charge of +1, though one there may be stable. It may lie far lower, so any formation energy below may be far too high, and any charge beyond those that were calculated is a guess. As the Fermi level rises through the gap, the defect's charge goes from 0 to −1. (0/−1) isn't settled: at a charge of 0, the search for a trapped hole found only one that has at most a quarter of its orbital on any one atom, and whose depth this method can't give. Such a carrier can still be a small polaron that one atom shares with its neighbours. By r²SCAN or r²SCAN+rVV10, with the self-interaction taken out, most that we examined had over two thirds of their orbital on seven atoms. It isn't known whether the defect can turn positive.", "At a charge of −1, it has 4 F at 2.57 Å, 5 Ba at 2.63 to 2.85 Å and 1 Se at 2.80 Å, and one Se atom has moved 0.7 Å away from it.", "Formation energy, not settled: 0.50 eV with the Fermi level in mid-gap (1.67 eV or less at the valence-band top and −0.78 eV at the conduction-band bottom), under the conditions of growth that favour the defect most, with a chemical potential, counted from the element at 0 K, of −3.95 eV for F, in equilibrium with solid BaF₂ from the Materials Project and solid CuSe from our own calculations. Under the conditions that favour it least, it costs 0.28 eV more. Where the energy is below zero, the defect would form until it had moved the Fermi level.", "At a charge of +1 at least one starting structure didn't settle, or rearranged the whole cell, and is left out.", "These further numbers aren't settled. At a charge of 0 the search for a trapped hole found one that is bound by 0.44 eV, but only 24% of it lies on its leading atom. The distortion that traps the hole costs 0.34 eV, so that its light would peak at 1.77 eV."]}, "run_times": {"this_property": ["Our DFT code, r²SCAN single point (8 atoms, 64 k-points): 8 s on 4 vCPUs (AMD EPYC).", "Our DFT code, HSE06 single point (8 atoms, 64 k-points): 27 s on 16 vCPUs (AMD EPYC).", "Our DFT code, r²SCAN single point with band energies (8 atoms, 128 k-points, bands at 4 k-points): 11 s on 4 vCPUs (AMD EPYC).", "Our DFT code, r²SCAN DFPT Γ-point phonons, permittivity and Born charges with their ground state (8 atoms, 100 k-points, further k-points of its own for the field's response): 45 s on 16 vCPUs (AMD EPYC).", "pydefect, finite-size charge corrections, 12 runs: 2 to 5 s each on 4 vCPUs, summing to 34 s.", "Its runs, timed or not, include those on the perfect crystal, and any on an element, but not those behind its hull of competing phases."]}}